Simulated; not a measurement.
{"formula": "LaCoPN", "space_group": "P4/nmm", "property": "optical response and colour of a metal", "method": {"name": "r²SCAN", "program": "dft", "known_error": "In our tests on 21 metals, its reflectance near 633 nm missed the measured one by 4 percentage points in the median, but by 19 to 28 in copper, TiN and AuAl₂, and in an earlier test by 38 in VN."}, "notes": ["The spectrum is that of independent particles, without local fields or spin–orbit coupling. The free electrons' damping isn't calculated, but taken as 0.1 eV. The transitions between bands are smeared by 0.1 eV, and their lifetimes, which would smooth peaks and dips, are left out.", "A reflectance is a flat surface's at normal incidence, and the colour is that of its mirror reflection in daylight. They and ε are means over polarisations. The film is free-standing and has that mean ε, and the sunlight is AM1.5G. The sphere is far smaller than the wavelength, and a value for a range is a mean over photon energy. The dip is the lowest clear local minimum from 390 to 750 nm, and its place is only rough.", "These are the figures of the magnetic order that is given, and can change much with that order. The plasma energy and colour can be far off if the moments are false. r²SCAN misplaces the f levels of La, so the transitions from or to them are unreliable.", "The lowest plasmon is taken as the first energy at which ε₁ rises through zero with an ε₂ under 2, or under 5 if that zero is sharp. The strongest peak of energy loss can lie far higher. Over 8 eV ε₁ often grazes zero, so the plasmon can be many eV wide, and another zero could have counted. Its energy hasn't been tested against measurement.", "The remaining notes are on the crystal's structure and ground state.", "r²SCAN can give a metal moments that are too large, or that the real one lacks, and can choose the wrong order."], "caution": "The crystal's structure or ground state is in some doubt; see the notes after the results.", "values": {"unscreened_plasma_energy_of_free_electrons_eV": 3.55, "least_unscreened_plasma_energy_over_polarisations_eV": 2.94, "polarisation_of_plasmon_and_onset": "across c", "lowest_plasmon_eV": 15.51, "interband_onset_eV": null, "reflectance_percent": {"450 nm": 35, "550 nm": 32, "633 nm": 26, "650 nm": 25}, "permittivity_at_633_nm": {"ε1": 7.8, "ε2": 4.0}, "dip_in_reflectance": {"wavelength_nm": 670, "reflectance_percent": 24}, "interband_ε2": {"0.5 eV": 7.5, "0.75 eV": 7.1, "1 eV": 5.0, "1.25 eV": 3.5, "1.5 eV": 5.2, "2 eV": 3.8, "3 eV": 9.5, "5 eV": 6.6}, "colour_CIELAB": {"L*": 63, "a*": -5, "b*": -5, "C*": 7}, "sunlight_absorbed_by_an_opaque_piece_percent": 64, "daylight_through_a_10_nm_film_percent": 51, "width_of_hyperbolic_range_eV": 0.0, "absorption_of_a_small_sphere_in_water_um2_per_um3": {"400 to 700 nm": 9.1, "700 to 1350 nm": 11}, "mean_interband_ε2_from_800_to_2500_nm": 5.1}, "structure": {"origin_choice": 2, "cell": {"a": 3.798, "c": 8.029}, "sites": [["La", "2c", 0.25, 0.25, 0.3295], ["Co", "2a", 0.75, 0.25, 0], ["P", "2c", 0.25, 0.25, 0.8581], ["N", "2c", 0.25, 0.25, 0.6432]], "relaxed_in": "r²SCAN", "starting_structure": "a guess, made by putting other elements into another crystal's structure, and relaxing or resizing it with learned potentials"}, "ground_state": {"method": "r²SCAN", "program": "dft", "energy_above_hull_meV_per_atom": 0, "magnetic_order": "ferromagnetic", "kind_of_order_is_decided_in_this_method": false}, "notes_on_the_results": {"notes": ["The free electrons' plasma energy is 3.55 eV (3.8 across c and 2.9 along c). The plasmon is given for light polarised across c, where the crystal conducts best. That polarisation's ε₁ first rises through zero at 1.21 eV, but with an ε₂ of 3.5 that is too damped to count as a plasmon. With such a loss a zero counts only if its width is under a fifth of its energy, and this one's width is 0.28 eV, which depends on the assumed damping. The lowest zero that is sharp, or has little loss, is the plasmon at 15.51 eV.", "Up to 8 eV, the mean ε₂ of the transitions between bands has local peaks of 6.1 at 1.6 eV, 11 at 3.2 eV and 9.3 at 6.6 eV. For light polarised across c, the ε₂ of the transitions between bands is already over 1 at 0.3 eV, the lowest energy that is looked at, so no onset is given. A clear window, in which it stays under 1 just above the plasmon, is looked for only where the plasmon lies under 5 eV.", "At 633 nm, depending on the polarisation, it reflects 24% across c and 29% along c, a contrast of 6 points by the unrounded values.", "Between 0.5 and 5 eV, a small sphere of it in water absorbs with its most prominent peak at 1.12 eV, where its cross-section for each volume is 20 μm² per μm³ and ε is −2.3 + 4.2i for the polarisation that absorbs most. By 5 eV that cross-section has risen further, to 38. The sphere's plasmon needs ε₁ near −3.5 and a small ε₂.", "From 0.89 eV to 1.20 eV, ε₁ is negative for one polarisation and positive for another, and that is the widest of several such stretches. But to count as hyperbolic it has to be larger in size than ε₂ in both, and no such range is 0.05 eV wide. Within that stretch it comes nearest at 1.11 eV, where ε is −2.6 + 4.4i across c and 3.9 + 6.5i along c.", "The remaining notes are on the crystal's structure and ground state.", "The magnetic order is undecided, since the lowest states are too close to rank with confidence."]}, "run_times": {"this_property": ["r²SCAN single point with independent-particle optics (8 atoms, 800 k-points, 71 empty bands, k·p interpolation between the k-points, spin-polarised): 36 min on 4 vCPUs (AMD EPYC)."]}}